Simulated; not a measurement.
{"formula": "CdS", "space_group": "P6_3mc", "property": "Seebeck coefficient against doping and temperature", "of": {"carriers": "holes"}, "method": {"name": "Boltzmann equation at a constant relaxation time, on r²SCAN's bands with spin–orbit coupling and without rVV10", "program": "The DFT code and BoltzTraP2 26.3.1", "known_error": "In our only tests with gaps over 1 eV in r²SCAN, on three oxides and TiCoSb, whose gaps reach 2.2 eV, it fell short of all 14 measured coefficients, typically by a third."}, "notes": ["BoltzTraP2 interpolated the bands from 78 k-points that symmetry leaves distinct, and misses further points near the edges by about 2 meV.", "Each mass is that of one parabolic band with as many holes and the same conductivity or Seebeck coefficient.", "The values without an axis are for grains of all orientations side by side.", "While one sign of carrier conducts, the coefficient depends on how the relaxation time changes with energy, and not on its length. The second set of values has scattering in proportion to the density of states, which in doped crystals missed measurements by more, nearly always falling short, and sometimes had the wrong sign.", "Doping only moves the Fermi level in the static crystal's bands, which is crude at 10²¹ per cm³. Phonon drag and polarons are left out, and whether the crystal can be so doped or so heated isn't calculated.", "The remaining notes are on the crystal's structure and ground state.", "The gap in r²SCAN+rVV10 is typically 20 to 30% too narrow, by our tests."], "caution": "Some of these results are doubtful; see the notes after them.", "structure": {"cell": {"a": 4.146, "c": 6.731}, "sites": [["Cd", "2b", "1/3", "2/3", 0], ["S", "2b", "1/3", "2/3", 0.3773]], "relaxed_in": "r²SCAN+rVV10", "starting_structure": "a measured one from the Crystallography Open Database"}, "values": {"net_doping_per_cm3": [1e+18, 1e+19, 1e+20, 1e+21], "seebeck_coefficient_microvolt_per_K": {"300 K": [583, 386, 204, 69], "600 K": [687, 489, 295, 124], "900 K": [743, 545, 348, 164]}, "seebeck_coefficient_with_scattering_by_density_of_states_microvolt_per_K": {"300 K": [499, 306, 142, 45], "600 K": [619, 422, 234, 86], "900 K": [680, 483, 289, 118]}, "seebeck_coefficient_by_axis_microvolt_per_K": {"a": {"300 K": [578, 382, 199, 68], "600 K": [683, 485, 292, 122], "900 K": [740, 542, 346, 164]}, "c": {"300 K": [595, 399, 214, 71], "600 K": [696, 498, 303, 127], "900 K": [748, 550, 353, 166]}}, "conductivity_over_relaxation_time_1e18_per_ohm_m_s": {"300 K": [0.022, 0.22, 2.2, 22], "600 K": [0.022, 0.22, 2.2, 22], "900 K": [0.022, 0.22, 2.2, 22]}, "conductivity_over_relaxation_time_by_axis_1e18_per_ohm_m_s": {"a": {"300 K": [0.023, 0.23, 2.3, 22], "600 K": [0.023, 0.23, 2.2, 22], "900 K": [0.022, 0.22, 2.2, 22]}, "c": {"300 K": [0.019, 0.19, 1.9, 22], "600 K": [0.021, 0.21, 2.1, 22], "900 K": [0.021, 0.21, 2.1, 22]}}, "undoped_seebeck_coefficient_microvolt_per_K": {"900 K": -683}, "undoped_seebeck_coefficient_with_scattering_by_density_of_states_microvolt_per_K": {"900 K": -910}, "undoped_seebeck_coefficient_by_axis_microvolt_per_K": {"a": {"900 K": -673}, "c": {"900 K": -702}}, "undoped_conductivity_over_relaxation_time_1e18_per_ohm_m_s": {"900 K": 0.00022}, "undoped_conductivity_over_relaxation_time_by_axis_1e18_per_ohm_m_s": {"a": {"900 K": 0.00022}, "c": {"900 K": 0.00023}}, "undoped_carriers_of_each_sign_per_cm3": {"900 K": 1400000000000000.0}, "fermi_level_below_the_valence_band_top_eV": {"300 K": [-0.1, -0.04, 0.03, 0.18], "600 K": [-0.27, -0.15, -0.02, 0.16], "900 K": [-0.46, -0.28, -0.09, 0.14]}, "conductivity_mass_in_electron_masses": {"300 K": [1.3, 1.3, 1.3, 1.3], "600 K": [1.3, 1.3, 1.3, 1.3], "900 K": [1.3, 1.3, 1.3, 1.3]}, "seebeck_mass_in_electron_masses": {"300 K": [2.0, 2.0, 2.1, 2.4], "600 K": [2.2, 2.2, 2.3, 2.4], "900 K": [2.3, 2.3, 2.3, 2.3]}, "highest_power_factor_over_relaxation_time_1e10_W_per_m_K2_s": {"300 K": 11, "600 K": 34, "900 K": 58}, "doping_at_that_power_factor_per_cm3": {"300 K": 4e+20, "600 K": 1e+21, "900 K": 1e+21}, "seebeck_coefficient_at_that_power_factor_microvolt_per_K": {"300 K": 110, "600 K": 126, "900 K": 164}, "gap_of_these_bands_eV": 1.66}, "ground_state": {"method": "r²SCAN+rVV10", "program": "dft", "energy_above_hull_meV_per_atom": 0, "magnetic_order": "none"}, "notes_on_the_results": {"notes": ["The bands have a gap of 1.66 eV, against a gap of 1.67 eV without spin–orbit coupling.", "Within 0.3 eV of their top, the valence bands have maxima at Γ (one valley, shared by 2 bands) and at Γ (one valley, 0.06 eV lower).", "The undoped values hang on the gap, and the coefficient above all on the assumption that electrons and holes have the same relaxation time. At 900 K they hold only for a perfect crystal, since a real one's defects can outnumber so few carriers. At 900 K the coefficient can be tens of μV/K off, since the sums count no state over 18 kT from the Fermi level. At 300 and 600 K the gap is too wide for the sums to give them.", "The highest power factor is sought among the dopings of 10¹⁷ to 10²¹ per cm³ that give the coefficient the carriers' own sign, and leave the Fermi level within 0.5 eV of the gap. At 900 K it is still rising at one of those limits."]}, "run_times": {"this_property": ["r²SCAN single point, 2 runs (4 atoms): 2 s (144 k-points) and 5 s (486 k-points) on 4 vCPUs (Intel Xeon).", "r²SCAN single point with band energies, 2 runs (4 atoms, 144 k-points): 3 s (bands at 3 k-points) and 7 s (bands at 64 k-points) on 4 vCPUs (Intel Xeon).", "r²SCAN+SOC single point with band energies, 3 runs (4 atoms, 144 k-points): from 23 s (bands at 13 k-points) to 43 s (bands at 48 k-points) on 4 vCPUs, summing to 1.8 min.", "BoltzTraP2, band interpolation and Boltzmann transport (4 atoms, 12 bands, 78 irreducible k-points): 9 s on 4 vCPUs (AMD EPYC).", "BoltzTraP2, band interpolation and search for valleys (4 atoms, 12 bands, 78 irreducible k-points): 5 s on 4 vCPUs (AMD EPYC).", "Together these used 9.1 vCPU-minutes."]}}